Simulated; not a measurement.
{"material": "amorphous Nb₂Zr₂O₉ on 4H-SiC", "family": "amorphous insulators on GaN and silicon carbide", "design": {"channel": "4H-SiC", "host": "Zr", "guest": "Nb", "share": 0.5, "nitrogen": 0}, "what": "one cell of amorphous Nb₂Zr₂O₉", "formula": "Nb16Zr16O72", "method": "Quenched from the melt with the learned potential PET-MAD, which also gave the vibrations, and relaxed with its cell in r²SCAN (our DFT code). The gap with vibrations is from one snapshot, so its difference from the gap at rest is noisy. A gap is at Γ. It passes over one filled level for every 20 anions, and up to as many empty ones that are spread over fewer than ten atoms. The number of empty levels that are passed over is 0 in r²SCAN, 0 in HSE06, and in dielectric-dependent PBE0 0 at rest and 1 in the snapshot. So those four gaps may not all end on the same level. With no empty level passed over in each, and the same filled ones, the gaps would be 3.39, 4.42, 5.05 and 4.84 eV. Our DFT code is version 0.2.0, and VASP is version 6.6.1, in our patched build r10. PET-MAD gives forces in two ways, as the gradient of its energy and by a quicker direct prediction, which needn't agree with it. This cell was quenched with the gradient, and the glasses in the method's own check against measurements with the direct forces. The optical permittivity is from r²SCAN in VASP.", "check_against_measurements": {"summary": "Barriers for holes were compared with 18 photoemission values from three groups, mostly of simple oxides on GaN. A change of insulator within one group's values was 0.63 eV off, against 1.03 eV for predicting no change, but among the metal oxides alone it was hardly better than predicting no change. Barriers for electrons failed the same check (1.6 eV off, no better than no change), and oxynitrides, the interface's own dipole and the other properties are unchecked.", "properties": {"barrier for holes": {"bar": "missed, with an error in a change of 0.63 eV, where 0.5 was allowed and predicting no change gives 1.03", "least_change_taken_as_resolved": "0.65 eV"}}, "failed": {"barrier for electrons": "an error in a change of 1.63 eV, against a bar of 0.50 and 1.60 for predicting no change"}}, "known_limit": "Against 12 measured cases on GaN and SiC, ten of this method's conduction edges were within about 0.8 eV, as often high as low. MgO's was about 3 eV too low, and that of an oxide of Al and Ti 1.5 eV too high. So a change in the barrier for electrons between insulators was no better than predicting none.", "caveats": ["By our own rule, a cell is partly crystallised if its cations' strongest Bragg peak is over half a perfect crystal's. Glassy ones have 0.15 to 0.4 of it, and some lie between.", "The hybrid's gaps of these glasses can miss those of real films by about 2 eV either way. Silica's is 9.9 eV against a measured 8.9 (Afanas'ev and Stesmans, 2000), and MgO's barriers on GaN are 2.3 eV for holes and 0.1 for electrons, against a measured 1.2 and 2.8 (Supardan and colleagues, 2019)."], "quench_ps": 14.1, "partly_crystallised": false, "density_g_cm3": 4.555, "optical_permittivity_zz": 4.257, "gap_ev": {"r2scan": 3.389, "hse06": 4.417, "dielectric_dependent_pbe0": 5.047, "dielectric_dependent_pbe0_with_vibrations": null}, "cations": {"Nb": {"anions_around": 5.438, "median_bond_angstrom": 1.964}, "Zr": {"anions_around": 6.312, "median_bond_angstrom": 2.131}}, "largest_force_left_ev_angstrom": 0.051, "structure_from_learned_potential": {"lattice_angstrom": [[11.491, 0.0, 0.0], [0.0, 11.491, 0.0], [0.0, 0.0, 11.491]], "sites_fractional": [["Nb", 0.647, 0.0158, 0.4692], ["Nb", 0.8434, 0.3873, 0.4536], ["O", 0.2927, 0.6436, 0.074], ["O", 0.1569, 0.8223, 0.9817], ["O", 0.9816, 0.4966, 0.7883], ["O", 0.6963, 0.3481, 0.1318], ["O", 0.2145, 0.8362, 0.345], ["Zr", 0.0357, 0.8491, 0.3086], ["O", 0.1174, 0.6221, 0.6225], ["O", 0.425, 0.7704, 0.7389], ["Nb", 0.3968, 0.4153, 0.7503], ["O", 0.3184, 0.1011, 0.1616], ["O", 0.9003, 0.717, 0.6706], ["Zr", 0.8371, 0.624, 0.8013], ["Nb", 0.4548, 0.1274, 0.648], ["Nb", 0.1016, 0.123, 0.1038], ["O", 0.5326, 0.9835, 0.6048], ["O", 0.5173, 0.733, 0.0063], ["O", 0.9793, 0.7071, 0.9034], ["O", 0.6467, 0.0055, 0.31], ["O", 0.0617, 0.0398, 0.9519], ["Nb", 0.4227, 0.7138, 0.134], ["Zr", 0.2242, 0.2382, 0.5313], ["O", 0.339, 0.3627, 0.1285], ["Zr", 0.7113, 0.8378, 0.2742], ["O", 0.6206, 0.318, 0.9291], ["O", 0.857, 0.2993, 0.9023], ["Zr", 0.0283, 0.7795, 0.585], ["O", 0.7841, 0.6591, 0.2199], ["O", 0.2839, 0.7393, 0.5453], ["O", 0.6852, 0.3485, 0.5639], ["O", 0.1592, 0.8201, 0.7272], ["O", 0.553, 0.9818, 0.9574], ["O", 0.307, 0.0924, 0.6124], ["Zr", 0.9354, 0.5921, 0.2735], ["O", 0.5432, 0.1698, 0.4902], ["Zr", 0.3009, 0.9715, 0.2943], ["Zr", 0.6711, 0.6608, 0.0727], ["O", 0.9917, 0.7027, 0.4078], ["O", 0.7847, 0.5373, 0.4755], ["O", 0.6774, 0.8557, 0.4824], ["O", 0.9527, 0.1788, 0.0882], ["Zr", 0.6428, 0.5295, 0.5901], ["Zr", 0.5801, 0.8063, 0.6549], ["O", 0.6669, 0.9001, 0.7749], ["O", 0.275, 0.3483, 0.3966], ["O", 0.4092, 0.4066, 0.9226], ["Zr", 0.788, 0.2988, 0.7149], ["O", 0.2251, 0.381, 0.8154], ["O", 0.7643, 0.5306, 0.9728], ["O", 0.901, 0.1485, 0.7428], ["O", 0.1374, 0.3691, 0.6108], ["O", 0.1887, 0.223, 0.9928], ["Nb", 0.8177, 0.393, 0.0399], ["O", 0.5723, 0.7332, 0.23], ["Nb", 0.1225, 0.4908, 0.7188], ["Zr", 0.9059, 0.1205, 0.9163], ["O", 0.2986, 0.1296, 0.3812], ["O", 0.7369, 0.3096, 0.3503], ["O", 0.5417, 0.4686, 0.7254], ["Zr", 0.1215, 0.6603, 0.0156], ["O", 0.7343, 0.0908, 0.954], ["O", 0.6459, 0.1904, 0.7361], ["Nb", 0.7112, 0.901, 0.932], ["O", 0.9217, 0.4629, 0.1374], ["O", 0.8731, 0.9357, 0.9107], ["O", 0.7719, 0.4741, 0.7231], ["O", 0.4814, 0.1819, 0.0282], ["O", 0.4908, 0.2882, 0.2688], ["Nb", 0.4067, 0.0198, 0.0347], ["Zr", 0.0424, 0.8717, 0.8658], ["Zr", 0.953, 0.0629, 0.5846], ["O", 0.7398, 0.7348, 0.9158], ["O", 0.5201, 0.6823, 0.523], ["O", 0.1483, 0.2436, 0.2166], ["O", 0.7047, 0.8537, 0.096], ["O", 0.0069, 0.9213, 0.4716], ["O", 0.7871, 0.0771, 0.5144], ["O", 0.3029, 0.0013, 0.931], ["O", 0.1166, 0.996, 0.2112], ["O", 0.3709, 0.6529, 0.2978], ["O", 0.3238, 0.5361, 0.6737], ["Nb", 0.5819, 0.3141, 0.4072], ["Nb", 0.2426, 0.3727, 0.9843], ["Nb", 0.5936, 0.163, 0.8972], ["O", 0.6795, 0.6718, 0.6939], ["O", 0.8744, 0.885, 0.2646], ["O", 0.9868, 0.9341, 0.6938], ["O", 0.5341, 0.4565, 0.4506], ["O", 0.9653, 0.4388, 0.3636], ["O", 0.0438, 0.6928, 0.1791], ["O", 0.5412, 0.5362, 0.107], ["Nb", 0.3956, 0.7401, 0.4273], ["Nb", 0.3028, 0.2605, 0.2676], ["O", 0.0831, 0.1485, 0.5184], ["O", 0.3834, 0.8834, 0.1482], ["Nb", 0.2776, 0.7074, 0.7134], ["O", 0.3909, 0.2953, 0.6343], ["Zr", 0.5209, 0.3673, 0.0792], ["O", 0.4337, 0.8955, 0.3932], ["O", 0.1294, 0.4734, 0.0221], ["O", 0.9015, 0.2981, 0.5762], ["O", 0.447, 0.1344, 0.8069], ["O", 0.2049, 0.617, 0.8373]]}, "structure_after_r2scan": {"lattice_angstrom": [[11.973, -0.009, 0.462], [-0.009, 11.342, 0.008], [0.462, 0.008, 11.018]], "sites_fractional": [["Nb", 0.6558, 0.0368, 0.4753], ["Nb", 0.8504, 0.3592, 0.4365], ["O", 0.2846, 0.6394, 0.0505], ["O", 0.1537, 0.8225, 0.9704], ["O", 0.9833, 0.5031, 0.7901], ["O", 0.65, 0.3642, 0.1782], ["O", 0.1697, 0.8528, 0.395], ["Zr", 0.0223, 0.8466, 0.2939], ["O", 0.1313, 0.6213, 0.6021], ["O", 0.4302, 0.7744, 0.737], ["Nb", 0.4029, 0.4102, 0.7408], ["O", 0.3216, 0.0884, 0.1762], ["O", 0.9205, 0.7224, 0.669], ["Zr", 0.845, 0.6341, 0.7998], ["Nb", 0.4434, 0.1347, 0.6398], ["Nb", 0.0965, 0.115, 0.1042], ["O", 0.5353, 0.9945, 0.6117], ["O", 0.5175, 0.746, 0.0107], ["O", 0.9769, 0.7134, 0.9077], ["O", 0.6621, 0.0246, 0.3098], ["O", 0.0574, 0.0412, 0.9438], ["Nb", 0.4024, 0.6928, 0.1227], ["Zr", 0.2163, 0.2284, 0.5488], ["O", 0.3192, 0.3628, 0.134], ["Zr", 0.7206, 0.8504, 0.2775], ["O", 0.6251, 0.3235, 0.9586], ["O", 0.8492, 0.3036, 0.9249], ["Zr", 0.0466, 0.791, 0.5663], ["O", 0.7747, 0.6747, 0.2192], ["O", 0.3297, 0.7213, 0.5314], ["O", 0.7218, 0.3515, 0.5682], ["O", 0.1709, 0.821, 0.7082], ["O", 0.5537, 0.9936, 0.9428], ["O", 0.2997, 0.0901, 0.6444], ["Zr", 0.9134, 0.5884, 0.2901], ["O", 0.5522, 0.1811, 0.4812], ["Zr", 0.2863, 0.9564, 0.3163], ["Zr", 0.6568, 0.6719, 0.084], ["O", 0.9783, 0.7022, 0.4085], ["O", 0.7949, 0.5259, 0.4392], ["O", 0.6733, 0.8652, 0.477], ["O", 0.9522, 0.166, 0.1069], ["Zr", 0.667, 0.5277, 0.5866], ["Zr", 0.5889, 0.805, 0.653], ["O", 0.6811, 0.9014, 0.767], ["O", 0.2547, 0.3395, 0.4042], ["O", 0.4037, 0.4076, 0.9221], ["Zr", 0.8127, 0.3062, 0.7174], ["O", 0.2322, 0.384, 0.8105], ["O", 0.7388, 0.5331, 0.9848], ["O", 0.9159, 0.1555, 0.753], ["O", 0.1268, 0.3601, 0.6241], ["O", 0.1867, 0.2201, 0.9942], ["Nb", 0.7766, 0.3939, 0.0554], ["O", 0.5673, 0.7362, 0.2631], ["Nb", 0.1237, 0.5001, 0.7154], ["Zr", 0.9019, 0.1222, 0.9312], ["O", 0.3023, 0.1202, 0.3984], ["O", 0.7561, 0.2697, 0.3411], ["O", 0.5485, 0.4529, 0.7083], ["Zr", 0.1094, 0.6606, 0.0054], ["O", 0.7309, 0.0931, 0.9716], ["O", 0.6845, 0.1969, 0.7564], ["Nb", 0.7135, 0.9098, 0.9288], ["O", 0.8769, 0.4566, 0.1483], ["O", 0.8718, 0.9398, 0.9082], ["O", 0.7839, 0.4834, 0.7257], ["O", 0.4725, 0.1815, 0.0317], ["O", 0.4657, 0.2838, 0.2642], ["Nb", 0.4076, 0.0089, 0.0411], ["Zr", 0.045, 0.8763, 0.8567], ["Zr", 0.9525, 0.0658, 0.5796], ["O", 0.7438, 0.7414, 0.9231], ["O", 0.5526, 0.6689, 0.5217], ["O", 0.1429, 0.2215, 0.2299], ["O", 0.6832, 0.8646, 0.1018], ["O", 0.9694, 0.9222, 0.4643], ["O", 0.788, 0.0822, 0.5272], ["O", 0.3155, 0.0063, 0.9319], ["O", 0.1208, 0.9784, 0.1999], ["O", 0.3644, 0.6496, 0.2944], ["O", 0.3416, 0.5386, 0.6733], ["Nb", 0.5953, 0.3075, 0.3547], ["Nb", 0.2353, 0.3744, 0.9833], ["Nb", 0.5992, 0.1672, 0.9043], ["O", 0.6917, 0.6758, 0.6915], ["O", 0.875, 0.8988, 0.2469], ["O", 0.006, 0.9397, 0.6862], ["O", 0.5707, 0.442, 0.4301], ["O", 0.9714, 0.4295, 0.3489], ["O", 0.028, 0.6913, 0.1771], ["O", 0.5126, 0.5487, 0.1153], ["Nb", 0.4533, 0.7269, 0.4015], ["Nb", 0.2902, 0.2477, 0.2726], ["O", 0.0931, 0.1298, 0.5113], ["O", 0.3644, 0.8681, 0.1544], ["Nb", 0.2921, 0.7125, 0.6968], ["O", 0.3841, 0.2979, 0.6104], ["Zr", 0.494, 0.3704, 0.086], ["O", 0.4225, 0.8886, 0.3931], ["O", 0.121, 0.4715, 0.0289], ["O", 0.9182, 0.277, 0.5584], ["O", 0.4691, 0.1845, 0.7931], ["O", 0.1967, 0.6171, 0.8265]]}, "notes_on_the_results": {"why_null": "Values of dielectric_dependent_pbe0_with_vibrations that aren't known to be sound are left out."}, "run_times": ["r²SCAN and HSE06 on the channel's crystal in our DFT code (8 atoms): 8 s on 16 vCPUs (Intel Xeon).", "melt and quench of the insulator on the channel with PET-MAD, 10 runs (271 atoms): 832 to 1,560 s each on 16 vCPUs (AMD EPYC, Intel Xeon).", "r²SCAN relaxation of the stack in our DFT code, 10 runs (367 atoms): 268 to 632 s each on 16 vCPUs (AMD EPYC, Intel Xeon).", "melt, quench and vibrations of the glass with PET-MAD, on its energy's gradient, 6 runs (104 atoms): 2,337 to 2,603 s each on 4 vCPUs (Intel Xeon).", "r²SCAN relaxation of the glass in our DFT code, 6 runs (104 atoms): 203 to 690 s each on 16 vCPUs (AMD EPYC, Intel Xeon).", "levels of the glass in our DFT code, once with HSE06 and twice with dielectric-dependent PBE0, 6 runs (104 atoms): 228 to 450 s each on 16 vCPUs (AMD EPYC, Intel Xeon)."]}